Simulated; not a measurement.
{"formula": "YTiAs", "space_group": "P4/nmm", "property": "orbital make-up of the electronic states", "method": {"name": "r²SCAN, with Löwdin's projections of the states", "program": "our DFT code", "known_error": "In our tests on 61 crystals, our DFT code and VASP agreed within 0.05 eV on a centre and 1 point on a share nine times in ten, but another choice of orbitals often changes a share by 10 to 60% of itself, and typically moves a centre by 0.1 eV, or by 0.3 for an early metal's d and 0.7 for a metal's p."}, "notes": ["Our DFT code projects the states on free atoms' orbitals, made orthogonal by Löwdin's method, and our own script averages over energy, so counts and shares are approximate.", "A shell's centre is the mean energy of the middle 80% of its filled states, over all its element's atoms, and its marks are the means around their 10% and 90% points. Its count includes its share of the bonds, so a formally empty shell has one too.", "Energies are from the Fermi level, and states are counted down to −17 eV. A shell may have gaps between its marks, so its centre is a mean and needn't be a level. Weight in a distant band can pull a mark far out, and the centre too.", "Densities of states are of both spins, and are converged to about 5%, except beside narrow peaks and in dips. Those at the Fermi level are averaged over about 0.1 eV, so beside a steep edge they take in its tail.", "The rest of the states lies in shells that aren't named, such as most elements' outer s, or in no orbital, as between the atoms. Most metals' empty p shells aren't projected on, so their neighbours' counts and shares take in part of that weight.", "The d shell of Y is wide enough to take in part of the neighbours' states, so its weight in the filled states and at the Fermi level can be too high."], "caution": "The crystal's structure or ground state is in some doubt; see the notes after the results.", "structure": {"origin_choice": 2, "cell": {"a": 3.956, "c": 7.737}, "sites": [["Y", "2c", 0.25, 0.25, 0.3533], ["Ti", "2a", 0.75, 0.25, 0], ["As", "2c", 0.25, 0.25, 0.7607]], "relaxed_in": "r²SCAN", "starting_structure": "a calculated one from the Alexandria database"}, "values": {"filled_shells": {"Y 4d": {"electrons_per_atom": 2.2, "centre_eV": -2.28, "lower_mark_eV": null, "upper_mark_eV": -0.4}, "Ti 3d": {"electrons_per_atom": 3.0, "centre_eV": -1.33, "lower_mark_eV": -4.2, "upper_mark_eV": -0.3}, "As 4s": {"electrons_per_atom": 1.5, "centre_eV": -11.69, "lower_mark_eV": -12.1, "upper_mark_eV": -10.8}, "As 4p": {"electrons_per_atom": 3.9, "centre_eV": -3.8, "lower_mark_eV": -5.1, "upper_mark_eV": -2.6}}, "states_at_the_fermi_level_per_eV_per_atom": 0.54, "mean_states_per_eV_per_atom_in_ranges_from_the_fermi_level": {"−1.5 to 0 eV": 0.88, "−0.3 to 0 eV": 0.59, "0 to 0.3 eV": 0.73, "0 to 1.5 eV": 0.67}, "shares_at_the_fermi_level_percent": {"Ti 3d": 53, "Y 4d": 38, "As 4p": 2, "the rest": 7}, "states_at_the_fermi_level_per_eV_per_atom_of_its_element": {"Y 4d": 0.62, "Ti 3d": 0.86, "As 4s": 0.005, "As 4p": 0.036}}, "ground_state": {"method": "r²SCAN", "program": "our DFT code", "energy_above_hull_meV_per_atom": 75, "magnetic_order": "ferromagnetic", "kind_of_order_is_decided_in_this_method": false}, "notes_on_the_results": {"notes": ["Part of Y 4d lies far down, among the s bands, which pull its lower mark down to −7.5 eV, so that isn't given as a value.", "Within 1.5 eV of the Fermi level the density of states, per eV and atom and averaged over about 0.1 eV, is highest (1.72) at −1.05 eV. It stays above half of that from −1.23 to −0.78 eV. Within 1.5 eV of the Fermi level it is lowest (0.14) at the lower end of that range.", "The remaining notes are on the crystal's structure and ground state.", "The magnetic order is undecided, since the lowest states are too close to rank with confidence. DFT often gives a metal weak moments that the real one lacks, so this one's may not be real."]}, "run_times": {"this_property": ["Our DFT code, r²SCAN single point with density of states (6 atoms, 405 k-points, 2,601-point k-mesh for the density of states, spin-polarised): 20 s on 16 vCPUs (AMD EPYC)."]}}